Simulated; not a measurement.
{"formula": "La5Ru3Al2", "space_group": "I2_13", "property": "dilute substitutional solute", "of": {"solute": "Mn"}, "method": {"name": "r²SCAN supercell, relaxed in a fixed cell and corrected for its strain", "program": "dft", "known_error": "In pure non-magnetic metals, plain r²SCAN missed 22 measured heats of solution by 0.13 eV on average and up to 0.5, 32 changes of volume by 0.6 Å³ and up to 3.8, with transition metals' the worst, and 18 bindings with a vacancy by 0.07 eV and up to 0.2, and all three heats at saturation were 0.3 to 0.7 eV too high; no compound was checked."}, "notes": ["One atom of Mn took the place of one of Al or Ru or La in a supercell of 60 atoms that repeats every 10.0 Å, and the atoms were relaxed in the fixed cell. Each of four unlike sites was calculated.", "An element's sites are numbered in the order in which the structure lists them."], "structure": {"cell": {"a": 9.952}, "sites": [["La", "8a", 0.1049, 0.1049, 0.1049], ["La", "12b", 0.4405, 0, 0.25], ["Ru", "12b", 0.8655, 0, 0.25], ["Al", "8a", 0.2924, 0.2924, 0.2924]], "relaxed_in": "r²SCAN", "starting_structure": "a calculated one from the Materials Project"}, "values": {"replaces": "Al", "heat_of_solution_from_its_element_eV": 0.09, "chemical_potential_of_the_replaced_atom_for_that_heat_from_its_element_eV": -1.09, "heat_of_solution_at_saturation_eV": 0.16, "change_of_volume_Å3_per_solute_atom": 0.2, "solute_moment_μB": 4.1}, "ground_state": {"method": "r²SCAN", "program": "dft", "energy_above_hull_meV_per_atom": 0, "magnetic_order": "none"}, "notes_on_the_results": {"notes": ["Its heat of solution on Al is 0.09 eV, counted from antiferromagnetic δ-Mn (space group Im-3m, lower in r²SCAN than its usual form). That is for the growth of the host that favours the solute most, with a chemical potential, counted from the element at 0 K, of −1.09 eV for Al, in equilibrium with solid La₂Ru from OQMD and solid RuAl from the Materials Project. The heat would be 0.63 eV on Ru, 0.70 eV on La1 and 1.24 eV on La2, in the growth that favours each. So those differences needn't be site preferences. The Mn prefers the site of Al to that of La1 by 0.61 eV where the host is grown poorest in Al or La, and the site of Al to that of Ru by 0.29 eV where it is poorest in Ru. At saturation the heat on Al is 0.16 eV, with chemical potentials, counted from the elements at 0 K, of 0.00 eV for Mn and −1.03 eV for Al, in equilibrium with elemental Mn, solid La₂Ru from OQMD and solid Mn₃Ru from our own calculations. That heat depends on how stable solid La₂Ru and solid Mn₃Ru really are, for which only a predicted structure was used. The higher the heat at saturation, the less dissolves.", "With the Mn on Al, relaxing moves the nearest atoms: 3 Ru by 0.08 Å outwards. The Mn ends 0.05 Å off the site, and as nearest neighbours has 3 Ru at 2.71 Å and 1 La at 3.23 Å. By the cell's stress and the host's bulk modulus, each atom of Mn would hardly change the crystal's volume, by 0.2 Å³. The Mn has a moment of 4.06 μB. A real solute's may fluctuate or be screened, which this calculation can't show, and its size and heat depend on it. The cell has a net moment of 4.30 μB, along the solute's.", "On Ru the Mn would change the volume by +7.5 Å³, has a moment of 3.56 μB, and has 2 Al at 2.66 Å and 4 La at 2.87 to 3.17 Å. On La1 it would change the volume by −12.7 Å³, has a moment of 4.26 μB, and has 3 Ru at 2.80 Å, 1 Al at 3.21 Å and 3 La at 3.39 to 3.43 Å. On La2 it would change the volume by −16.3 Å³, has a moment of 4.42 μB, and has 4 Ru at 2.86 to 3.37 Å and 4 Al at 3.14 to 3.31 Å.", "No site between the atoms was calculated. Each cell was relaxed again after the Mn had been pushed 0.3 Å off its place, so that no symmetry could hold it. That gained no more than 0.02 eV. A lower form may still have been missed. Zero-point motion and the entropy of vibrations are left out."]}, "run_times": {"this_property": ["Choice of a supercell: 2 s on 16 vCPUs (AMD EPYC).", "r²SCAN single point, 7 runs: from 2.1 min (20 atoms, 360 k-points) to 11 min (60 atoms, 15 k-points, spin-polarised) on 16 vCPUs, summing to 34 min.", "r²SCAN single point, 4 runs (60 atoms, 120 k-points, spin-polarised): 16 to 24 min each on 32 vCPUs, summing to 78 min.", "r²SCAN relaxation in a fixed cell, 16 runs (60 atoms, 15 k-points): from 66 s (4 steps) to 18 min (spin-polarised, 7 steps) on 16 vCPUs, summing to 92 min.", "Together these used 75 vCPU-hours.", "Its runs, timed or not, include those on the perfect crystal, but not any shared ones behind its elements' energies and its competing phases."]}}